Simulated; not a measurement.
{"formula": "MnCo2Al3", "space_group": "P4/mmm", "property": "surface energy and work function", "of": {"face": "(1 0 0)", "terminations": ["MnCo2, with 3 Al at 1.43 Å beneath it as cut", "3 Al, with MnCo2 at 1.43 Å beneath it as cut"]}, "method": {"name": "r²SCAN on a slab", "program": "dft", "known_error": "In our r²SCAN tests on four faces of Fe and Ni, work functions were 0.25 to 1.0 eV too low, and Fe's mean surface energy matched measurement; other magnets' are untested."}, "notes": ["The slab was started in the crystal's magnetic order, and no other was tried at the face.", "The surface stress is rough: in our test on one face of a metal, it went from 0.8 to 1.9 N/m with the mesh and the thickness.", "The moments are sizes, for each element's outermost atoms, however deep those lie. Each is within a sphere whose radius is about 0.4 of its atom's shortest bond, so a change in that bond at the face changes the value by that alone.", "The slab's two sides differ, so its energy and stress are their means, and any pair of numbers is in the order of the terminations.", "The slab is bare and stoichiometric. A learned potential (PET-OMat) chose its cut and starting positions, from which r²SCAN relaxed it, with its middle held. A reconstruction may have been missed, and no other thickness was tried.", "The remaining notes are on the crystal's structure and ground state.", "r²SCAN puts the magnetic metals Cr, Fe and Co too low in energy beside many of their compounds, so one that has been made can seem unstable, most of all where that element is among its competing phases.", "r²SCAN can give a metal moments that are too large, or that the real one lacks, and can choose the wrong order."], "values": {"mean_surface_energy_J_per_m2": 2.45, "work_function_eV": [3.99, 3.53], "mean_tensile_surface_stress_averaged_over_directions_N_per_m": 1.9, "outer_atoms_move_out_from_slab_middle_A": [{"Mn": 0.18, "Co": 0.12}, {"Al": -0.06}], "moment_within_spheres_of_topmost_atoms_μB": [{"Mn": 4.0, "Co": 1.67}, {"Mn": 2.62, "Co": 0.92}], "their_moment_within_spheres_in_the_crystal_μB": [{"Mn": 2.78, "Co": 0.69}, {"Mn": 2.78, "Co": 0.69}]}, "structure": {"cell": {"a": 2.865, "c": 8.795}, "sites": [["Mn", "1a", 0, 0, 0], ["Co", "2g", 0, 0, 0.3399], ["Al", "1d", 0.5, 0.5, 0.5], ["Al", "2h", 0.5, 0.5, 0.1857]], "relaxed_in": "r²SCAN", "starting_structure": "a calculated one from the Alexandria database", "slab": {"atoms": 48, "thickness_A": 11.5, "surface_cell": {"a": 2.87, "b": 17.59, "gamma": 90.0}}}, "ground_state": {"method": "r²SCAN", "program": "dft", "energy_above_hull_meV_per_atom": 15, "magnetic_order": "antiferromagnetic"}, "notes_on_the_results": {"notes": ["The cut breaks 31.7 Co–Al (2.44 to 2.47 Å), 15.9 Mn–Al (2.60 Å), 11.9 Al–Al (2.87 Å), 7.9 Co–Co (2.87 Å) and 4.0 Mn–Mn (2.87 Å) bonds per nm², for the two new faces together.", "Another cut of this face gives 2.43 J/m².", "Another cut of this face gives 2.46 J/m²."]}, "run_times": {"this_property": ["The learned potential PET-OMat, first guess at the structure, which DFT may not use (12 atoms): 10 s on 4 vCPUs (AMD EPYC).", "The learned potential PET-OMat, screening and relaxations of candidate slabs, 4 runs: from 25 s (at most 96 atoms, 1 face) to 1.7 min (at most 144 atoms, 3 faces) on 16 vCPUs, summing to 4.5 min.", "r²SCAN relaxation in a fixed cell, 5 runs (spin-polarised, cell with vacuum): from 34 s (12 atoms, 169 k-points, 4 steps) to 7.1 min (48 atoms, 39 k-points, 5 steps) on 16 vCPUs (Intel Xeon), summing to 16 min.", "r²SCAN single point, 8 runs (spin-polarised): from 27 s (12 atoms, 1,444 k-points) to 7.2 min (48 atoms, 76 k-points, cell with vacuum) on 16 vCPUs, summing to 24 min.", "Together these used 12 vCPU-hours.", "These runs were for 5 cuts of its faces together."]}}